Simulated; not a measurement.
{"material": "amorphous La₅₄Al₄₆ oxide", "family": "amorphous high-κ oxides", "design": {"base": "La", "second": "Al", "second_percent": 46, "third": null, "third_percent": 0, "fourth": null, "fourth_percent": 0, "nitrogen": 0}, "nominal_atomic_percent": {"Al": 18.4, "La": 21.6, "O": 60.0}, "method": "One cell of this glass, which learned potentials quenched from the melt and DFT then relaxed. One cell's values scatter about the glass's. Springs kept the hot anions from pairing. So fast a quench leaves more disorder than a real glass has, and the composition may really crystallise or unmix. VASP then calculated the cells in r²SCAN+rVV10 at one k-point, without spin. A cell counts as relaxed if no force is over 0.15 eV/Å. A learned potential proposes how the ions follow a strain or a field, and directions in which it slides are pinned. That can leave one cell's modulus a fifth too high. The moduli are Voigt's averages, an upper bound. Neighbours are counted within 1.32 times the cation's usual distance to its three nearest anions, and their means are over the cations. The mean bond length averages each kind of bond's median. The formation energy is from the elements' crystals and molecules, whose runs had their own cutoff and k-meshes, with no correction. The electrons' responses are plain r²SCAN's. The spectrum is of independent electrons on a finer mesh, with the empty bands raised by HSE06's shift. Tauc's line is fitted where α is 30,000 to 200,000 per cm, and no gap is given where it ends well below the cells' lowest transitions. The index is at 633 nm, from ε∞ in a finite field, with that spectrum's dispersion.", "check_against_measurements": {"summary": "Against measurements on dense films and bulk glasses of oxides and oxynitrides, this method's mean error, and its root-mean-square error in a change, were: density 1% low and 5% (45 cases); Young's modulus 18% low and 21% (29 cases); index 1% high and 3% (34 cases); dielectric constant κ 3% low and 37% (76 cases); Tauc gap 13% low and 23% (31 cases, and 1 with no value). Over amorphous materials of all sorts, they were 1% high and 2% for 50 bond lengths, and 1% high and 13% for 53 coordination numbers. No formation energy or thermal conductivity was compared.", "properties": {"density": {"bar": "met", "least_change_taken_as_resolved": "12%"}, "Young's modulus": {"bar": "missed, with an error in a change of 21% (23% among films), against a bar of 11% and 64% for predicting no change", "least_change_taken_as_resolved": "26%"}, "refractive index": {"bar": "missed, with an error in a change of 4.1% among films, against a bar of 3.5% and 19% for predicting no change", "least_change_taken_as_resolved": "7%"}, "dielectric constant κ": {"bar": "missed, with an error in a change of 37% (45% among films), against a bar of 15% and 90% for predicting no change", "least_change_taken_as_resolved": "57%"}, "Tauc gap": {"bar": "missed, with an error in a change of 23%, against a bar of 9% and 39% for predicting no change", "least_change_taken_as_resolved": "26%"}, "mean bond length": {"bar": "missed, with an error in a change of 2.7% among films, against a bar of 2% and 22% for predicting no change", "least_change_taken_as_resolved": "4%"}, "mean coordination number": {"bar": "missed, with an error in a change of 13% (15% among films), against a bar of 10% and 69% for predicting no change", "least_change_taken_as_resolved": "17%"}}}, "known_limit": "In the comparison with measurements, five of nine films with much La or Zr had a calculated κ of 1.6 to 1.8 times the measured one, though two of LaLuO₃ had a third too little. So a rise in κ that comes from adding either may not be real.", "atoms_in_the_cell": {"Al": 19, "La": 21, "O": 60}, "density_g_per_cm3": 5.099, "youngs_modulus_gpa": 88.56, "mean_coordination": 5.675, "mean_bond_length_angstrom": 2.259, "formation_energy_ev_per_atom": -3.524, "static_dielectric_constant": 21.201, "refractive_index": 1.908, "tauc_gap_ev": 5.628, "bulk_modulus_gpa": 70.341, "shear_modulus_gpa": 34.321, "electronic_dielectric_constant": 3.553, "hse06_gap_between_levels_at_gamma_ev": 5.314, "failures": [], "structure_from_the_learned_potential": {"cubic_cell_side_angstrom": 11.261, "positions_angstrom": {"Al": [[1.355, 0.978, 2.293], [4.503, 7.127, 6.523], [1.425, 6.492, 0.73], [1.58, 4.442, 9.736], [9.942, 3.469, 9.251], [6.744, 2.176, 8.176], [8.089, 0.143, 6.137], [10.877, 6.394, 8.356], [7.767, 8.273, 10.481], [7.72, 3.769, 0.154], [0.5, 8.954, 9.638], [11.093, 2.718, 4.341], [10.793, 1.085, 7.113], [4.187, 1.355, 3.239], [2.542, 3.594, 3.691], [4.06, 3.459, 9.117], [9.411, 6.484, 1.37], [0.678, 9.652, 4.247], [2.498, 9.138, 6.898]], "La": [[3.41, 7.47, 9.823], [9.027, 0.312, 10.67], [2.266, 9.539, 1.38], [5.237, 0.856, 0.156], [6.625, 5.943, 8.681], [3.512, 7.102, 3.604], [8.988, 4.333, 6.327], [4.713, 4.657, 0.757], [5.679, 8.571, 1.265], [5.608, 10.116, 4.595], [10.853, 3.561, 1.208], [1.524, 1.139, 10.189], [5.92, 9.886, 8.498], [1.946, 5.014, 6.544], [9.083, 9.738, 2.772], [5.403, 3.332, 5.746], [2.574, 0.894, 6.085], [9.202, 8.518, 6.853], [11.146, 6.567, 4.167], [7.082, 6.464, 4.076], [7.612, 1.944, 3.093]], "O": [[8.939, 7.865, 0.438], [9.741, 2.816, 3.254], [8.758, 4.896, 1.037], [2.778, 7.474, 6.272], [3.074, 7.046, 1.149], [2.614, 0.713, 3.629], [1.232, 5.887, 8.821], [7.129, 9.956, 6.555], [10.521, 8.03, 8.833], [7.248, 3.838, 7.829], [3.982, 3.096, 2.791], [8.054, 11.254, 4.382], [6.624, 2.771, 1.107], [1.046, 0.789, 7.938], [9.142, 6.906, 3.057], [4.981, 7.723, 8.08], [10.359, 8.939, 4.658], [7.775, 8.257, 8.739], [4.163, 9.612, 10.853], [3.929, 2.593, 10.648], [2.658, 0.534, 1.024], [7.227, 9.912, 10.888], [1.514, 9.988, 5.726], [11.175, 6.134, 1.551], [1.894, 4.893, 0.137], [8.978, 2.823, 10.591], [11.178, 4.242, 5.199], [4.068, 9.223, 2.837], [0.029, 10.48, 10.337], [1.39, 8.235, 3.388], [5.449, 6.26, 2.395], [4.499, 5.385, 6.49], [6.25, 7.315, 10.68], [0.1, 1.456, 5.483], [9.955, 2.489, 7.823], [6.886, 0.967, 9.44], [1.17, 7.933, 10.96], [0.465, 10.726, 2.834], [1.122, 2.714, 3.053], [9.702, 5.144, 8.771], [0.24, 1.452, 0.88], [10.915, 6.491, 6.593], [0.242, 3.339, 10.05], [5.458, 0.496, 2.379], [5.309, 7.751, 5.127], [7.267, 4.074, 4.595], [3.985, 10.145, 6.84], [2.862, 3.199, 5.383], [8.593, 0.4, 1.53], [6.532, 4.562, 10.496], [9.565, 11.079, 7.037], [7.223, 1.566, 6.591], [7.027, 8.843, 3.152], [4.972, 2.469, 8.001], [1.932, 8.969, 8.561], [4.18, 5.188, 9.567], [2.406, 3.48, 8.494], [2.083, 5.282, 3.803], [8.006, 6.476, 6.326], [4.913, 1.229, 4.853]]}}, "structure_relaxed_by_dft": {"cubic_cell_side_angstrom": 11.265, "positions_angstrom": {"Al": [[1.338, 0.985, 2.291], [4.501, 7.134, 6.534], [1.431, 6.497, 0.746], [1.628, 4.45, 9.76], [9.96, 3.475, 9.248], [6.774, 2.177, 8.173], [8.095, 0.135, 6.14], [10.895, 6.398, 8.357], [7.813, 8.279, 10.502], [7.711, 3.78, 0.125], [0.481, 8.96, 9.657], [11.106, 2.733, 4.351], [10.804, 1.068, 7.113], [4.175, 1.348, 3.216], [2.534, 3.605, 3.684], [4.066, 3.444, 9.122], [9.423, 6.498, 1.375], [0.654, 9.66, 4.245], [2.472, 9.143, 6.91]], "La": [[3.389, 7.485, 9.821], [9.057, 0.318, 10.682], [2.254, 9.555, 1.384], [5.277, 0.832, 0.145], [6.655, 5.952, 8.682], [3.498, 7.121, 3.613], [8.987, 4.312, 6.31], [4.7, 4.636, 0.78], [5.677, 8.553, 1.248], [5.621, 10.121, 4.579], [10.857, 3.585, 1.203], [1.543, 1.173, 10.183], [5.928, 9.881, 8.52], [1.958, 5.015, 6.568], [9.078, 9.751, 2.766], [5.396, 3.324, 5.764], [2.57, 0.884, 6.073], [9.221, 8.517, 6.856], [11.145, 6.56, 4.175], [7.066, 6.452, 4.083], [7.611, 1.962, 3.113]], "O": [[8.979, 7.922, 0.485], [9.731, 2.881, 3.296], [8.762, 4.93, 0.964], [2.777, 7.478, 6.292], [3.091, 7.06, 1.124], [2.6, 0.717, 3.628], [1.244, 5.89, 8.843], [7.127, 9.963, 6.56], [10.511, 8.023, 8.858], [7.274, 3.842, 7.831], [3.966, 3.092, 2.775], [8.047, 11.252, 4.381], [6.637, 2.806, 1.133], [1.059, 0.775, 7.936], [9.137, 6.861, 3.072], [4.991, 7.707, 8.099], [10.344, 8.941, 4.653], [7.785, 8.257, 8.754], [4.198, 9.631, 10.815], [3.918, 2.539, 10.632], [2.65, 0.535, 1.03], [7.236, 9.914, 10.891], [1.498, 9.989, 5.723], [11.179, 6.145, 1.559], [1.881, 4.883, 0.18], [8.978, 2.829, 10.578], [11.216, 4.241, 5.244], [4.069, 9.231, 2.825], [0.021, 10.503, 10.333], [1.375, 8.251, 3.377], [5.416, 6.235, 2.416], [4.504, 5.39, 6.475], [6.33, 7.266, 10.72], [0.079, 1.443, 5.473], [9.971, 2.467, 7.838], [6.896, 0.951, 9.424], [1.159, 7.95, 10.987], [0.44, 10.735, 2.831], [1.112, 2.719, 3.058], [9.709, 5.145, 8.746], [0.247, 1.476, 0.876], [10.962, 6.522, 6.599], [0.254, 3.368, 10.058], [5.456, 0.487, 2.363], [5.303, 7.758, 5.132], [7.244, 4.073, 4.599], [3.957, 10.161, 6.869], [2.86, 3.203, 5.374], [8.604, 0.424, 1.541], [6.474, 4.493, 10.45], [9.576, 11.062, 7.031], [7.259, 1.586, 6.577], [7.02, 8.836, 3.133], [5.001, 2.483, 8.001], [1.902, 8.96, 8.571], [4.083, 5.175, 9.608], [2.406, 3.453, 8.502], [2.079, 5.292, 3.778], [8.036, 6.468, 6.3], [4.921, 1.229, 4.828]]}}, "run_times": ["melt and quench on the learned potential PET-MAD-S 1.6 (with VASP's single points, to correct its pressure), 6 runs (100 atoms): 6,415 to 7,854 s each on 4 vCPUs (AMD EPYC, Intel Xeon).", "r²SCAN+rVV10 relaxation in VASP, 6 runs (100 atoms): 487 to 1,734 s each on 16 vCPUs (AMD EPYC).", "r²SCAN response to a field in VASP, 4 runs (100 atoms): 1,866 to 3,140 s each on 16 vCPUs (AMD EPYC, Intel Xeon).", "r²SCAN+rVV10 force constants in VASP, 4 runs (100 atoms): 800 to 1,309 s each on 16 vCPUs (AMD EPYC).", "r²SCAN+rVV10 elastic constants in VASP, 6 runs (100 atoms): 1,202 to 2,981 s each on 16 vCPUs (AMD EPYC).", "HSE06 levels in VASP, 4 runs (100 atoms): 283 to 625 s each on 16 vCPUs (AMD EPYC, Intel Xeon).", "r²SCAN optical spectrum in VASP, 4 runs (100 atoms): 892 to 1,790 s each on 16 vCPUs (AMD EPYC)."]}